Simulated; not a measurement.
{"formula": "Na2Ba3Pd", "space_group": "Cmmm", "property": "electric field gradients and quadrupole couplings", "method": {"name": "r²SCAN", "program": "dft", "known_error": "In our tests on 74 crystals, 83 quadrupole couplings of various elements lay typically 10% from the measured ones, and within 25% four times in five, though small ones can be far off."}, "notes": ["The gradients are for atoms at rest. Vzz is the tensor's principal value of largest size. A coupling is the size of eQVzz/h, for the isotope's tabulated quadrupole moment Q (Stone, IAEA, INDC(NDS)-0833, 2021). A site's number counts its element's sites in the structure's order."], "caution": "Some of these results are doubtful; see the notes after them.", "structure": {"cell": {"a": 6.361, "b": 19.983, "c": 4.515}, "sites": [["Na", "4i", 0, 0.2041, 0], ["Ba", "2a", 0, 0, 0], ["Ba", "4j", 0, 0.3886, 0.5], ["Pd", "2b", 0.5, 0, 0]], "relaxed_in": "r²SCAN", "starting_structure": "a calculated one from the Alexandria database"}, "values": {"sites": {"Na": {"Vzz_1e21_V_per_m2": 0.08, "asymmetry": 0.91, "Vzz_axis": "along b", "isotope": "23Na", "quadrupole_coupling_size_MHz": 0.192, "highest_NQR_line_MHz": 0.108}, "Ba1": {"Vzz_1e21_V_per_m2": -9.71, "asymmetry": 0.38, "isotope": "137Ba", "quadrupole_coupling_size_MHz": 55.4, "highest_NQR_line_MHz": 28.4}, "Ba2": {"Vzz_1e21_V_per_m2": 2.82, "asymmetry": 0.54, "isotope": "137Ba", "quadrupole_coupling_size_MHz": 16.1, "highest_NQR_line_MHz": 8.43}, "Pd": {"Vzz_1e21_V_per_m2": null}}}, "ground_state": {"method": "r²SCAN", "program": "dft", "energy_above_hull_meV_per_atom": 25, "magnetic_order": "none"}, "notes_on_the_results": {"notes": ["In 10²¹ V/m², Vzz comes out as +0.28 (asymmetry 0.90) at Pd. That isn't given as a value, since it changes much with the k-points.", "At Ba1 and Ba2, a coarser mesh of k-points may change the gradient by up to a quarter, or by 0.04 × 10²¹ V/m² where it is small.", "Where the asymmetry is near 1, Vzz's sign and axis say little."]}, "run_times": {"this_property": ["r²SCAN single point with electric field gradients (6 atoms, 1,404 k-points): 22 s on 16 vCPUs (Intel Xeon).", "r²SCAN single point with electric field gradients (6 atoms, 640 k-points): 15 s on 4 vCPUs (AMD EPYC).", "Together these used 6.9 vCPU-minutes."]}}